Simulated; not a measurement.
{"material": "amorphous SiO₂/largely crystalline HfO₂ with an oxide layer of 50% Dy and 50% P", "family": "dipole layers between amorphous silica and largely crystalline hafnia", "design": {"dopant": "Dy", "codopant": "P", "share": 50}, "added_cations_1e14_per_cm2": {"Dy": 3.63, "P": 3.63}, "method": "Learned potentials made this structure. NEP89 quenched the two films, and PET-MAD relaxed them, and then, with every mass set to 25 u, melted the middle of the stack at 5000 K, held it at 3200 K for 4.5 ps, cooled it to 1400 K in 9 ps and then to 100 K, and relaxed it. r²SCAN in our DFT code at 500 eV (PAW, Γ point, dipole correction) then relaxed it for up to 12 steps, towards 0.12 eV/Å. Atoms tagged 0 stayed where the potentials put them, and those tagged 2 moved as one body. The undoped stacks' and crystalline oxides' values were calculated beforehand in our DFT code, with the same PAW files. A threshold shift is the vacuum step of a blank, which is the same stack with a layer of HfO₂, less this stack's. The learned potential is poor for open 4f shells, so it melted Y in place of Dy, and only the DFT relaxation tells the two apart. There Dy is trivalent, with its 4f electrons held in the core, so their levels are left out of the gap. In trials with P alone, no chain of bonds joined the silica to the hafnia in 3 of 16 cells. The shift of such a cell is that of two separate faces with the oxide between them, and not of a bonded gate stack.", "check_against_measurements": "This method missed its check: for six elements, differences between mean shifts were 0.32 V off, where 0.25 was allowed and predicting no change gives 0.44. That supports a large change's direction, and not its size. The other quantities are unchecked. Measured with Dy alone, in other stacks: about −0.25 V from a 1 nm cap, of which an unknown share reached the interface (Van Elshocht et al., Journal of Vacuum Science and Technology B 27, 209, 2009). No measured shift was compared for P.", "limits": "There is no silicon channel, gate metal or fixed charge, and the layer was put at the interface by hand. The potentials have no explicit long-range electrostatics. PET-MAD's energies favour large dipoles more than r²SCAN's do, so it probably exaggerates differences between layers. The slab's free faces can set its gap. The melt's height is fixed by an assumed volume for each oxide, which the added thickness mostly repeats.", "note": "This is one small glass. Its step scatters from glass to glass by 0.6 to 1.2 V, depending on the layer, so only the mean of many is a prediction. A state's shares are as our DFT code divides it among the atoms, and another division would give other shares.", "caution": "Some of these results are doubtful; see the notes after them.", "zero_of_the_shifts": "The blank only adds HfO₂ to HfO₂, which should shift nothing, yet its vacuum step lies 0.26 ± 0.05 V from that of the stack with no layer, for an unknown cause. So the zero of these shifts is unsure by about that much, and those from the blank were mostly more negative than the measured ones. This layer's mean shift is negative from the blank and positive from the stack with no layer, so the calculation doesn't show which way it moves a threshold.", "threshold_shift_of_all_cells_V": {"mean": -0.204, "standard_error": 0.08, "cells": 128, "mean_from_the_stack_with_no_layer": 0.061}, "r2SCAN": {"vacuum_step_hafnia_less_silica_eV": -1.423, "slab_gap_eV": 4.384, "highest_filled_state_shares": {"Si": 0.03, "O": 0.96, "Hf": 0.0, "Dy": 0.01, "P": 0.0}, "lowest_empty_state_shares": {"Si": 0.0, "O": 0.42, "Hf": 0.55, "Dy": 0.02, "P": 0.01}, "threshold_shift_V": 0.156, "largest_force_left_eV_per_angstrom": 0.117, "dopants": {"Dy": {"effective_coordination_number": 5.14, "oxygen_bond_angstrom": 2.247, "share_of_its_oxygens_on_Si": 0.42, "share_of_its_oxygens_on_Hf": 0.63}, "P": {"effective_coordination_number": 3.96, "oxygen_bond_angstrom": 1.539, "share_of_its_oxygens_on_Si": 0.0, "share_of_its_oxygens_on_Hf": 0.81}}, "Si_O_Si_bridges": 43, "oxygens_on_one_Si": 10, "O_O_bonds": 0}, "structure_from_the_learned_potentials": {"cell_angstrom": [10.5, 10.5, 30.0], "elements": "Si O Si O O O O O O Si O O Si O O O Si O O O Si O O O Si O O O O O Si O Si Si Si Si Si Si O O O O O Si Si O O O Si O O Si O Si Si O O Si O Si O O O O Si O O O O O Si O O O O Hf O O O O Hf O O Hf O Hf Hf O O O O O Hf O Hf O Hf O Hf Hf Hf O Hf O Hf O Hf O Hf O O Hf O O Hf O Hf O O O O O O Hf Hf Hf Hf O O O O Hf O O O O O O O O O Hf O O Dy O O P Dy O P O O O O O O O Dy O O O O Dy O P O P", "tags": "110101100111101110000000111110101111000111001001001010011001101110010001122221121222121211112112111212122211222112112211121112211222222211112212111111111111111111111111", "positions_angstrom": [[8.698, 3.099, 11.454], [8.093, 8.878, 20.22], [9.562, 9.841, 6.604], [10.474, 6.978, 10.61], [8.583, 8.67, 5.996], [9.14, 4.586, 10.984], [2.131, 1.365, 12.09], [3.155, 3.699, 8.159], [9.185, 4.072, 5.899], [3.265, 5.087, 11.639], [3.258, 0.451, 9.949], [0.192, 9.167, 12.168], [7.606, 8.193, 9.892], [2.905, 9.26, 7.891], [3.742, 8.396, 10.311], [5.92, 3.376, 10.023], [2.773, 9.431, 9.492], [1.441, 1.63, 7.594], [7.373, 2.01, 6.078], [2.531, 6.176, 7.609], [7.741, 3.559, 6.53], [5.068, 5.57, 7.888], [2.299, 7.861, 5.668], [6.284, 1.317, 8.35], [3.632, 0.887, 11.477], [1.281, 2.816, 9.889], [8.99, 9.051, 10.074], [4.772, 4.576, 12.118], [9.226, 0.198, 14.175], [8.574, 0.166, 7.621], [0.069, 6.246, 14.213], [7.752, 3.458, 8.185], [4.875, 8.685, 11.488], [7.012, 2.502, 9.222], [5.697, 3.33, 11.629], [3.284, 10.479, 15.502], [7.122, 0.737, 7.093], [2.515, 6.272, 5.991], [0.587, 4.054, 7.614], [4.377, 10.12, 12.117], [4.685, 2.069, 11.811], [3.366, 5.398, 10.049], [2.121, 0.061, 5.69], [1.067, 1.28, 6.026], [9.264, 6.164, 11.323], [4.037, 5.784, 5.514], [10.129, 0.573, 5.691], [1.21, 9.195, 9.805], [3.575, 5.255, 8.443], [0.416, 9.106, 7.115], [7.229, 3.246, 12.303], [7.108, 8.424, 6.695], [9.564, 6.304, 12.936], [5.492, 5.781, 6.328], [1.964, 9.177, 6.565], [6.294, 8.812, 10.656], [1.209, 7.412, 14.348], [1.657, 3.068, 8.331], [7.347, 8.009, 8.254], [1.242, 2.646, 11.487], [7.882, 6.801, 10.73], [6.373, 9.893, 6.535], [2.74, 6.304, 12.5], [2.168, 3.878, 12.083], [10.474, 8.638, 10.687], [0.985, 2.749, 5.316], [1.237, 5.369, 5.443], [8.207, 2.093, 10.267], [6.233, 7.219, 6.062], [6.572, 4.59, 6.002], [0.334, 4.105, 6.014], [0.629, 4.754, 14.526], [9.657, 6.391, 15.591], [2.318, 8.21, 22.863], [0.555, 3.277, 24.678], [4.067, 7.096, 23.15], [5.813, 5.69, 22.664], [3.962, 5.133, 19.001], [1.338, 5.459, 17.307], [7.572, 0.47, 24.615], [5.838, 1.565, 20.454], [4.063, 3.281, 24.676], [0.562, 0.468, 24.621], [4.061, 1.846, 23.152], [7.471, 6.485, 21.029], [0.567, 7.094, 23.156], [2.283, 0.298, 20.483], [7.559, 3.28, 24.674], [7.72, 1.627, 21.03], [6.92, 5.062, 18.778], [3.338, 3.472, 17.05], [2.224, 1.496, 18.857], [9.31, 4.429, 24.251], [1.731, 0.16, 15.922], [5.729, 5.567, 20.423], [2.306, 0.433, 22.666], [9.294, 6.334, 20.28], [5.34, 3.613, 20.408], [9.213, 0.166, 20.472], [2.309, 4.428, 24.251], [4.178, 8.567, 18.118], [5.811, 2.961, 22.856], [3.249, 5.647, 17.076], [4.06, 5.72, 24.618], [0.557, 1.843, 23.149], [4.074, 8.529, 24.678], [8.481, 7.647, 16.711], [0.656, 2.718, 15.95], [5.812, 4.43, 24.245], [7.567, 8.529, 24.676], [5.818, 8.213, 22.855], [3.624, 3.048, 18.999], [0.527, 9.927, 20.52], [9.31, 5.689, 22.671], [2.406, 6.154, 20.265], [9.237, 0.766, 18.698], [9.32, 9.682, 24.247], [9.321, 8.211, 22.863], [3.874, 1.633, 20.996], [7.496, 0.704, 15.941], [6.077, 10.182, 19.608], [0.572, 8.526, 24.684], [4.274, 10.15, 16.778], [3.432, 7.238, 14.133], [10.384, 4.453, 16.518], [7.563, 1.845, 23.145], [5.82, 9.678, 24.246], [3.38, 9.499, 19.639], [4.102, 6.704, 21.067], [5.815, 0.437, 22.664], [7.558, 5.722, 24.623], [7.567, 7.096, 23.151], [4.064, 0.47, 24.62], [2.308, 2.957, 22.866], [9.316, 0.436, 22.66], [2.304, 5.685, 22.668], [3.999, 7.43, 16.36], [9.598, 9.62, 16.347], [3.889, 1.437, 15.0], [9.816, 4.409, 20.347], [0.561, 5.718, 24.628], [2.319, 9.679, 24.252], [2.739, 7.237, 18.597], [9.309, 2.964, 22.858], [2.473, 3.32, 14.852], [7.016, 6.236, 16.604], [0.385, 2.14, 20.809], [8.443, 10.151, 15.35], [0.435, 1.11, 17.447], [7.28, 8.942, 17.817], [7.076, 4.838, 17.266], [8.452, 4.192, 17.012], [1.815, 4.09, 20.064], [0.148, 3.168, 18.433], [0.626, 6.911, 20.912], [10.18, 2.542, 12.018], [6.028, 3.918, 16.66], [5.206, 1.872, 18.544], [0.689, 9.588, 14.124], [5.802, 7.763, 19.304], [4.879, 7.72, 12.782], [3.366, 5.328, 15.035], [9.263, 6.891, 18.412], [5.634, 1.716, 16.445], [7.719, 8.804, 15.111], [6.87, 8.923, 19.28], [3.099, 9.297, 14.389], [0.386, 3.412, 19.919]]}, "structure_after_r2SCAN": {"cell_angstrom": [10.5, 10.5, 30.0], "elements": "Si O Si O O O O O O Si O O Si O O O Si O O O Si O O O Si O O O O O Si O Si Si Si Si Si Si O O O O O Si Si O O O Si O O Si O Si Si O O Si O Si O O O O Si O O O O O Si O O O O Hf O O O O Hf O O Hf O Hf Hf O O O O O Hf O Hf O Hf O Hf Hf Hf O Hf O Hf O Hf O Hf O O Hf O O Hf O Hf O O O O O O Hf Hf Hf Hf O O O O Hf O O O O O O O O O Hf O O Dy O O P Dy O P O O O O O O O Dy O O O O Dy O P O P", "tags": "110101100111101110000000111110101111000111001001001010011001101110010001122221121222121211112112111212122211222112112211121112211222222211112212111111111111111111111111", "positions_angstrom": [[8.656, 3.123, 11.422], [7.642, 9.039, 19.844], [9.562, 9.841, 6.604], [10.4, 6.98, 10.427], [8.583, 8.67, 5.996], [9.109, 4.575, 10.862], [2.083, 1.399, 12.057], [3.155, 3.699, 8.159], [9.185, 4.072, 5.899], [3.203, 5.132, 11.612], [3.21, 0.501, 9.931], [0.148, 9.124, 12.062], [7.547, 8.218, 9.869], [2.905, 9.26, 7.891], [3.681, 8.462, 10.317], [5.896, 3.422, 9.99], [2.727, 9.482, 9.478], [1.441, 1.63, 7.594], [7.373, 2.01, 6.078], [2.531, 6.176, 7.609], [7.741, 3.559, 6.53], [5.068, 5.57, 7.888], [2.299, 7.861, 5.668], [6.284, 1.317, 8.35], [3.599, 0.948, 11.455], [1.249, 2.848, 9.875], [8.924, 9.074, 10.051], [4.716, 4.646, 12.095], [8.925, 0.278, 13.79], [8.574, 0.166, 7.621], [-0.179, 6.338, 14.041], [7.752, 3.458, 8.185], [4.828, 8.75, 11.469], [6.986, 2.516, 9.216], [5.652, 3.407, 11.594], [2.955, 10.622, 15.26], [7.122, 0.737, 7.093], [2.515, 6.272, 5.991], [0.587, 4.054, 7.614], [4.403, 10.213, 12.08], [4.628, 2.155, 11.769], [3.338, 5.405, 10.028], [2.121, 0.061, 5.69], [1.067, 1.28, 6.026], [9.185, 6.166, 11.136], [4.037, 5.784, 5.514], [10.129, 0.573, 5.691], [1.155, 9.25, 9.734], [3.575, 5.255, 8.443], [0.416, 9.106, 7.115], [7.19, 3.328, 12.26], [7.108, 8.424, 6.695], [9.392, 6.401, 12.733], [5.492, 5.781, 6.328], [1.964, 9.177, 6.565], [6.25, 8.832, 10.648], [0.966, 7.472, 14.25], [1.657, 3.068, 8.331], [7.347, 8.009, 8.254], [1.2, 2.674, 11.459], [7.79, 6.771, 10.584], [6.373, 9.893, 6.535], [2.59, 6.386, 12.346], [2.112, 3.912, 12.08], [10.423, 8.635, 10.578], [0.985, 2.749, 5.316], [1.237, 5.369, 5.443], [8.156, 2.082, 10.274], [6.233, 7.219, 6.062], [6.572, 4.59, 6.002], [0.334, 4.105, 6.014], [0.326, 4.835, 14.344], [9.302, 6.492, 15.331], [1.786, 8.396, 22.494], [0.023, 3.462, 24.309], [3.535, 7.282, 22.78], [5.28, 5.875, 22.295], [3.431, 5.301, 18.726], [0.835, 5.58, 17.122], [7.039, 0.655, 24.246], [5.327, 1.704, 20.098], [3.531, 3.466, 24.307], [0.029, 0.653, 24.252], [3.528, 2.031, 22.782], [6.948, 6.657, 20.662], [0.035, 7.279, 22.787], [1.786, 0.471, 20.137], [7.027, 3.465, 24.305], [7.194, 1.806, 20.666], [6.373, 5.245, 18.371], [2.844, 3.667, 16.783], [1.74, 1.657, 18.524], [8.777, 4.615, 23.882], [1.416, 0.291, 15.728], [5.211, 5.734, 20.063], [1.773, 0.619, 22.297], [8.771, 6.522, 19.922], [4.878, 3.773, 20.046], [8.698, 0.382, 20.076], [1.777, 4.614, 23.882], [3.739, 8.742, 17.865], [5.279, 3.146, 22.487], [2.741, 5.821, 16.818], [3.527, 5.906, 24.248], [0.025, 2.029, 22.78], [3.541, 8.714, 24.309], [8.023, 7.741, 16.311], [0.231, 2.778, 15.684], [5.28, 4.616, 23.876], [7.034, 8.715, 24.307], [5.285, 8.399, 22.485], [3.136, 3.207, 18.694], [0.015, 10.147, 19.992], [8.778, 5.875, 22.301], [1.874, 6.339, 19.923], [8.637, 0.956, 18.305], [8.788, 9.867, 23.878], [8.788, 8.396, 22.493], [3.36, 1.838, 20.637], [7.192, 0.85, 15.544], [5.644, 10.343, 19.178], [0.04, 8.712, 24.314], [3.952, 10.282, 16.52], [3.184, 7.373, 13.982], [9.954, 4.513, 16.265], [7.03, 2.031, 22.776], [5.288, 9.864, 23.877], [2.954, 9.684, 19.396], [3.581, 6.897, 20.705], [5.282, 0.622, 22.295], [7.026, 5.907, 24.254], [7.035, 7.282, 22.781], [3.531, 0.655, 24.25], [1.776, 3.143, 22.497], [8.783, 0.622, 22.29], [1.771, 5.87, 22.299], [3.622, 7.573, 16.137], [9.242, 9.73, 15.979], [3.564, 1.572, 14.773], [9.297, 4.591, 19.966], [0.029, 5.904, 24.259], [1.786, 9.864, 23.882], [2.238, 7.453, 18.285], [8.777, 3.149, 22.488], [2.127, 3.422, 14.661], [6.583, 6.334, 16.159], [-0.156, 2.311, 20.472], [8.103, 10.275, 14.954], [-0.028, 1.194, 17.16], [6.845, 9.062, 17.424], [6.61, 4.962, 16.881], [7.999, 4.321, 16.7], [1.289, 4.251, 19.75], [-0.353, 3.277, 18.114], [0.094, 7.104, 20.56], [10.143, 2.586, 11.999], [5.602, 3.998, 16.275], [4.712, 2.035, 18.202], [0.373, 9.625, 14.029], [5.36, 7.927, 18.962], [4.749, 7.793, 12.761], [3.0, 5.45, 14.835], [8.75, 7.044, 18.054], [5.328, 1.787, 16.16], [7.35, 8.947, 14.719], [6.438, 9.076, 18.882], [2.776, 9.442, 14.152], [-0.129, 3.585, 19.586]]}, "notes_on_the_results": {"known_limit": "Where our DFT code holds a lanthanide's 4f shell in the core, it uses pslibrary's PAW files with an added f projector. That projector was set by agreement with VASP, so a repeat in VASP isn't wholly independent. "}, "run_times": ["melt and quench of 2 cells with the learned potential PET-MAD, 64 runs (168 atoms): 2,572 to 6,268 s each on 4 vCPUs (AMD EPYC, Intel Xeon).", "r²SCAN relaxation in our DFT code, 128 runs (168 atoms): 143 to 1,090 s each on 16 vCPUs (AMD EPYC, Intel Xeon).", "HSE06 single point in our DFT code, 4 runs (168 atoms): 658 to 1,428 s each on 16 vCPUs (AMD EPYC, Intel Xeon)."]}